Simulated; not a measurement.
{"formula": "LiBiCu2O4", "space_group": "P4/nmm", "property": "effective masses", "method": {"name": "r²SCAN without spin–orbit coupling or phonons, as the bare bands' conductivity masses, averaged over each edge's carriers at 300 K", "program": "The DFT code and BoltzTraP2 26.3.1", "known_error": "We have no test on magnets, whose masses depend strongly on the functional."}, "notes": ["A carrier's mass is the harmonic mean over directions.", "The distance to the next band is the least at one k-point, among the states within 0.1 eV of the edge.", "The masses are averaged over magnetic domains.", "Spin–orbit coupling on its heavy atoms can change the masses markedly.", "The moments are held in their order, which a real crystal may have lost at 300 K. Another order, even of nearly the same energy, can halve or double a heavy mass.", "Coordinates of k are in the reciprocal axes of the conventional cell.", "The remaining notes are on the crystal's structure and ground state.", "r²SCAN binds monovalent Cu in oxides too weakly against divalent Cu and the metal, by about 0.1 eV for each Cu atom in our test against measurement. So it makes Cu₂O unstable against CuO and Cu, though the real one is stable.", "r²SCAN can choose the wrong magnetic order, or give one to a crystal that really has none."], "caution": "Some of these results are doubtful; see the notes after them.", "structure": {"origin_choice": 2, "cell": {"a": 6.765, "c": 4.356}, "sites": [["Li", "2a", 0.75, 0.25, 0], ["Bi", "2c", 0.25, 0.25, 0.0256], ["Cu", "4e", 0, 0, 0.5], ["O", "8i", 0.25, 0.524, 0.2839]], "relaxed_in": "r²SCAN", "starting_structure": "a calculated one from the Materials Project"}, "values": {"electron_mass_mₑ": 2.1, "electron_masses_by_direction_mₑ": {"in the ab plane": 2.1, "along c": 2.2}, "electron_density_of_states_mass_mₑ": 3.7, "effective_density_of_conduction_states_at_300_K_per_cm3": 1.8e+20, "conduction_bottom_at": "near k = (0.27, 0.01, 0.19)", "distance_to_the_next_conduction_band_of_its_spin_eV": 0.55, "hole_mass_mₑ": 1.9, "hole_masses_by_direction_mₑ": {"in the ab plane": 1.5, "along c": 3.7}, "hole_density_of_states_mass_mₑ": 4.4, "effective_density_of_valence_states_at_300_K_per_cm3": 2.3e+20, "valence_top_at": "R", "distance_to_the_next_valence_band_of_its_spin_eV": 0.37}, "ground_state": {"method": "r²SCAN", "program": "dft", "energy_above_hull_meV_per_atom": 8, "magnetic_order": "antiferromagnetic"}, "notes_on_the_results": {"notes": ["The gap of these bands, 0.79 eV, is well under HSE06's, 2.90, but HSE06 can overstate the gaps of such compounds, so either may be the nearer.", "The remaining notes are on the crystal's structure and ground state.", "In its magnetic order, a distortion strains the crystal by up to 2.6% and shifts atoms by up to 0.08 Å, which is averaged out in the structure that is given.", "Without a U, the gap in r²SCAN of a compound with moments on an open d shell can be several times too narrow."]}, "run_times": {"this_property": ["r²SCAN single point with band energies, 6 runs (16 atoms, 192 k-points, spin-polarised): from 24 s (bands at 1 k-point) to 67 s (bands at 320 k-points) on 16 vCPUs (Intel Xeon), summing to 4.9 min.", "BoltzTraP2, band interpolation and Boltzmann transport (16 atoms, 8 bands, 591 irreducible k-points): 8 s on 4 vCPUs (Intel Xeon).", "Together these used 79 vCPU-minutes."]}}